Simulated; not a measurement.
{"formula": "TeSe", "space_group": "P1", "property": "point defect", "of": {"defect": "F on Se's site", "site": ["Se", "1a", 0.504, 0.23, 0.6816]}, "method": {"name": "r²SCAN+rVV10 supercell at one k-point, searched from several starting structures in PBEsol, corrected for its size, and set against HSE06's band edges", "program": "VASP 6.6.1, with our DFT code for the band edges and the permittivity, and pydefect 0.10.1 for the correction", "known_error": "Twenty donors' levels were 0.15 eV from measured ones on average, but the seven deeper than 0.1 eV were 0.4 off and the worst 1.4; formation energies were 0.5 eV off for Schottky and Frenkel pairs, nearly all in halides, and a like calculation of neutral oxygen vacancies was 0.8 eV off."}, "notes": ["Charges from +1 to −1 were calculated, in a supercell of 48 atoms whose images lie 11.5 Å apart. There, at one mean-value k-point, away from Γ, VASP relaxed 13 defect structures with PBEsol, and then, with r²SCAN+rVV10, the best at each charge that the defect held. A relaxation stops, often at its first step in the second functional, once it is predicted to gain under 4 meV more in the first or 8 meV in the second, and that gain is counted. One that runs out of steps may have up to 50 meV left. The size correction (after Kumagai and Oba) uses a static permittivity of 19 to 31 by axis. Of three sites it is on the one that is lowest at a charge of +1, by 0.24 and 0.24 eV in PBEsol. Its other charges were started only there, and on another site its levels may differ.", "F₂ is taken as no richer than at 1000 K and 1 bar, and all else is at 0 K.", "The remaining notes are on the crystal's structure and ground state.", "Without spin–orbit coupling, a narrow gap in r²SCAN+rVV10 of a compound of Sb, Te, Hg or Tl can be too wide as well as too narrow.", "With spin–orbit coupling a gap in r²SCAN+rVV10 is usually too narrow, so it needn't be nearer the real one than the gap without."], "caution": "Some of these results are doubtful; see the notes after them.", "values": {"host_band_gap_eV": 1.02, "stable_charges": [1, 0, -1], "transition_levels": [{"charges": "+1/0", "above_valence_band_eV": 0.45, "below_conduction_band_eV": 0.57}, {"charges": "0/-1", "above_valence_band_eV": 0.53, "below_conduction_band_eV": 0.48}], "formation_energy_with_fermi_level_at_valence_band_top_eV": {"+1": 0.7, "0": 1.14, "-1": 1.68}, "formation_energy_with_fermi_level_in_mid_gap_eV": 1.14, "growth_for_these_energies": {"favours_the_defect": "most", "chemical_potentials_from_elements_at_0_K_eV": {"F": -2.83, "Se": -0.01}, "in_equilibrium_with": ["solid Te₂Se from our own calculations", "solid TeSe₂ from the Materials Project", "solid TeF₄ from the Materials Project"]}, "unpaired_electrons": {"+1": 0, "0": 1, "-1": 0}, "capture_of_a_carrier": {"charge_before": -1, "captures": "hole", "zero_phonon_line_eV": 0.53, "relaxation_energy_eV": 0.16, "mean_phonon_energy_meV": 14, "huang_rhys_factor": 11.6, "classical_barrier_to_nonradiative_capture_eV": 0.22, "emission_peak_if_radiative_eV": 0.37, "emission_width_at_300_K_eV": 0.21}}, "structure": {"cell": {"a": 4.314, "b": 4.361, "c": 10.986, "alpha": 89.07, "beta": 89.46, "gamma": 61.12}, "sites": [["Te", "1a", 0, 0, 0], ["Te", "1a", 0.0043, 0.9924, 0.5149], ["Te", "1a", 0.7362, 0.7229, 0.336], ["Se", "1a", 0.5047, 0.2229, 0.1666], ["Se", "1a", 0.504, 0.23, 0.6816], ["Se", "1a", 0.7339, 0.7725, 0.8357]], "relaxed_in": "r²SCAN+rVV10", "starting_structure": "a calculated one from the Materials Project"}, "ground_state": {"method": "r²SCAN+rVV10", "program": "our DFT code", "energy_above_hull_meV_per_atom": 2, "magnetic_order": "none"}, "notes_on_the_results": {"notes": ["Aligned by the mean electrostatic potential, HSE06's valence-band top lies 0.19 eV below r²SCAN+rVV10's, and its conduction-band bottom 0.20 eV above r²SCAN+rVV10's, whose gap is 0.63 eV with the supercell's settings. These values leave out spin–orbit coupling, which narrows the ground state's gap by 0.14 eV. Unless it is said below, a deep level stays put while those edges move, so its depth changes by that edge's shift.", "At a charge of +1, it has 1 Te at 2.00 Å, where Se had 1 Se at 2.42 Å and 1 Te at 2.63 Å (of which 1 Se is now 3.33 Å away), and lies 0.8 Å off the site, and one Se atom has moved 0.8 Å away from the defect's site. At a charge of 0, with one unpaired electron and 64% of the atoms' spin on one Se and one Te, it has 1 Te at 2.00 Å, where Se had 1 Se at 2.42 Å and 1 Te at 2.63 Å (of which 1 Se is now 3.14 Å away), and lies 0.9 Å off the site. At a charge of −1, it has 1 Te at 1.99 Å, where Se had 1 Se at 2.42 Å and 1 Te at 2.63 Å (of which 1 Se is now 3.11 Å away), and lies 1.0 Å off the site.", "These energies put the crystal 2 meV per atom above its competing phases of other formulas, which is within the functional's error, so it is taken as level with them, which narrows the chemical potentials' range or fixes them.", "At a charge of −1 the defect can capture a hole from the valence-band top, which frees 0.53 eV. The atoms then move, by 4.8 amu^½ Å in mass-weighted distance, and give 0.16 eV to phonons, so the emission peaks at 0.37 eV. By the forces that set off that motion, the phonons' mean energy is 14 meV, and so the Huang–Rhys factor is 12. That makes the band 0.11 eV wide at half its height in the cold, and 0.21 eV at 300 K. The two states' parabolas cross 0.22 eV up, which is the classical barrier to capture without light. Any error in HSE06's gap passes into these energies. Stiff modes rule the phonons' mean energy, so the Huang–Rhys factor is a lower bound. In our tests in GaN, this method's emission peaks were 0.15 to 0.9 eV too low.", "The charge 0 is stable by only 0.04 eV, which is within this method's error, so it may not be stable at all. Only the nearest neighbours are listed, so longer bonds may be left out."]}, "run_times": {"this_property": ["Our DFT code, r²SCAN single point, 2 runs (6 atoms): 10 s (50 k-points) and 26 s (252 k-points) on 4 vCPUs (Intel Xeon).", "Our DFT code, r²SCAN single point with band energies, 5 runs (6 atoms): from 14 s (140 k-points, bands at 15 k-points) to 56 s (140 k-points, bands at 370 k-points) on 4 vCPUs, summing to 2.3 min.", "Our DFT code, r²SCAN single point with band energies (6 atoms, 140 k-points, bands at 15 k-points): 5 s on 16 vCPUs (AMD EPYC).", "Our DFT code, HSE06 single point with band energies (6 atoms, 96 k-points, bands at 7 k-points): 4.0 min on 16 vCPUs (AMD EPYC).", "Our DFT code, r²SCAN DFPT Γ-point phonons, permittivity and Born charges with their ground state (6 atoms, 252 k-points, further k-points of its own for the field's response): 3.2 min on 16 vCPUs (AMD EPYC).", "pydefect, finite-size charge corrections, 13 runs: 2 to 3 s each on 4 vCPUs (AMD EPYC), summing to 37 s.", "Its runs, timed or not, include those on the perfect crystal, and any on an element, but not those behind its hull of competing phases."]}}